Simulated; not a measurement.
{"formula": "ScGe2", "space_group": "Cmcm", "property": "pair of antisites", "of": {"defect": "Ge and Sc on each other's sites", "charge": 0}, "method": {"name": "r²SCAN supercell, relaxed in a fixed cell", "program": "dft", "known_error": "It wasn't checked against measurement; in seven tests a larger cell changed it by up to 0.34 eV, and may change it by more where the two atoms aren't neighbours or leave their sites."}, "notes": ["Two nearby atoms of unlike elements, from among Ge and Sc, were exchanged in a supercell of 54 atoms that repeats every 9.5 Å, and all atoms were relaxed in the fixed cell.", "An element's sites are numbered in the order in which the structure lists them."], "structure": {"cell": {"a": 3.862, "b": 15.099, "c": 3.786}, "sites": [["Sc", "4c", 0, 0.103, 0.25], ["Ge", "4c", 0, 0.4444, 0.25], ["Ge", "4c", 0, 0.7482, 0.25]], "relaxed_in": "r²SCAN", "starting_structure": "a calculated one from the Materials Project"}, "values": {"energy_to_exchange_two_nearby_atoms_eV": 2.65}, "ground_state": {"method": "r²SCAN", "program": "dft", "energy_above_hull_meV_per_atom": 21, "magnetic_order": "none"}, "notes_on_the_results": {"notes": ["The cheapest pair is Ge2–Sc (2.94 Å), whose exchange takes 2.65 eV.", "The mean distance to the atoms that were nearest to each site goes from 2.82 to 3.06 Å with Sc on Ge2's site (3 Sc and 5 Ge, which end at 2.65 to 3.66 Å) and from 2.91 to 3.02 Å with Ge on Sc's site (9 Ge and 1 Sc, which end at 2.47 to 3.39 Å). The distances that shorten by 0.4 Å or more, to under 3.6 Å, are 2 Ge–Sc from 3.54 to 2.91 Å and 1 Ge–Sc from 3.79 to 2.93 Å. Besides, 1 Ge and 1 Sc move by 0.9 Å.", "The final run's finer k-points raised the swap's energy by 0.19 eV, which is included. A learned potential (PET-OMat) gave DFT its first guesses, and found no other low minimum by pushing the atoms around this pair, leaving aside any in which it goes back. Also relaxed: Ge1–Sc (2.80 Å), 0.22 eV higher; Ge2–Sc (2.92 Å), 0.22 eV higher. That comparison is only on the relaxation's coarser k-points. A further pair was relaxed only with that potential, which puts Ge1–Sc (3.08 Å) higher, though it can misrank them.", "The remaining notes are on the crystal's structure and ground state.", "An estimate puts this formula's other structure higher. It rests on a stored DFT result in the DFT code's r²SCAN."]}, "run_times": {"this_property": ["The learned potential PET-OMat, relaxations of a supercell with an antisite pair (54 atoms, 4 defect positions): 30 s on 16 vCPUs (AMD EPYC).", "r²SCAN relaxation in a fixed cell, 4 runs (54 atoms, 16 k-points): from 39 s (4 steps) to 75 s (6 steps) on 16 vCPUs (AMD EPYC), summing to 3.8 min.", "r²SCAN single point, 7 runs (54 atoms): from 55 s (16 k-points, spin-polarised) to 2.5 min (144 k-points) on 16 vCPUs (AMD EPYC), summing to 11 min.", "r²SCAN single point, 2 runs (6 atoms): 5 s (144 k-points) and 15 s (1,296 k-points) on 4 vCPUs (AMD EPYC).", "Together these used 4.0 vCPU-hours.", "Its runs, timed or not, include those on the perfect crystal."]}}